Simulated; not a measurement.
{"step": "NiCp2* → Ni(Cp)* + (Cp)*", "covered_by": "H*, 4 in the cell, or 2.6 a nm²", "abbreviations": {"Cp": "cyclopentadienyl, C5H5"}, "face": "NiSi(111)", "about": "Part of a network of reactions for the thermal atomic layer deposition of NiSi on itself. The slab was cut from the crystal at rev-vdW-DF2's lattice (a = 5.156, b = 3.364, c = 5.600 Å), and is 8.2 Å thick, with its lowest 57% of atoms held and Ni and Si outermost. In rev-vdW-DF2 it had the lowest surface energy, by only 1 to 3%, of 39 endings of 9 low-index faces that aren't polar, each in its smallest cell, at chemical potentials midway between those of the film's equilibria with its two neighbouring solids. In rev-vdW-DF2's tests of this slab with Cl, CO and an adatom, a finer k-mesh than the energies' moved an energy of adsorption by up to 0.01 eV (0.8%), a wider cell (where the site was the same) by 0.009 eV (0.7%), and more held layers by 0.03 eV (2.3%), where the percentages are of those energies' mean size.", "method": "Plane-wave PAW DFT in our DFT code. rev-vdW-DF2 made the structures and vibrations, from starts that learned potentials proposed, and r²SCAN+rVV10, optB88-vdW and RPBE are single points on those structures. optB88-vdW is close kin to rev-vdW-DF2, so their agreement shows little. RPBE has no dispersion, so it binds large fragments too weakly, to the slab and to each other. A star marks what is adsorbed. Energies are electronic, with no zero-point energy unless they say so. PET-MAD ran with D3 dispersion. The slab is Ni56Si64, with its lowest 68 atoms held, in a cell of 1.54 nm² by 27.5 Å, with a dipole correction. Its k-mesh is 2×2 shifted for structures and 3×3 shifted for energies, which are extrapolated from a Gaussian smearing of 0.2 eV. Each energy had a search for lower electronic states. rev-vdW-DF2's also tested for a magnet, and the other methods have spin only where it found one. In a bond or a structure the slab's atoms are marked (s) and the layer's (l), and z is from the slab's highest atom under the layer alone. Atoms count as bonded within 1.22 times the sum of their covalent radii plus 0.1 Å, and hollows of different stacking aren't told apart. Wavenumbers are with the slab held still, so by the reduced mass the stretch of a bond to one of its atoms is too low, by up to about half where that atom is much the lighter. The layer is held still too, so the stretch of a heavy atom's bond to one of its light atoms can be several times too low. The layer's copies are spectators, and whatever the equation names is added to them. Every structure has that same count, which stay whole on the slab but are arranged anew, and its energy is taken against the layer alone, as its own search arranged it, which needn't be the lowest way. What is added can squeeze the spectators into the rest of a small cell, which can cost more than on a wide face at this coverage. Only a metal atom that is added, bare or in a complex, may bond to spectators, and not if one of its ligands is their like. Any other bond to one counts as another species, and so as another step. Whether such a layer would form, or last at a process's temperature, isn't tested here. Each reactant and product is at its lowest found, in a cell of its own with the whole layer. But NiCp2* was sought by landing the free molecule, so a lower form may lie behind a barrier. A path may pass through such a form, and the values still count from the given one.", "the_layer_alone_in_rev-vdW-DF2": {"copies_by_their_bonds": {"H to 1 Si": 4}}, "search": "The learned potential PET-MAD began 32 scans, tried tops in 32 further arrangements of the spectators, and refined the lowest. DFT tried 3 of its lowest paths, and a lower one may exist. Moves between sites, of the spectators too, are taken to be faster than the step.", "known_errors": ["Against 15 barriers of small molecules on Ru, Rh, Ir and NiAl, derived from measurements (three are those of functionals that match molecular beams, one of them RPBE), the mean absolute error was 0.41 eV (46% of the mean size) in rev-vdW-DF2, 0.50 (55%) in r²SCAN+rVV10, 0.35 (39%) in optB88-vdW and 0.16 (18%) in RPBE. On average rev-vdW-DF2 put the 7 from the gas 0.56 eV (77%) too low, the 5 splittings on the surface 0.29 eV (31%) too low and the 3 recombinations 0.28 eV (22%) too high. In rev-vdW-DF2, 29 differences between them of over 0.2 eV (0.87 on average) were 58% off, and 86% had the right sign. So rev-vdW-DF2 missed our pass mark (0.2 eV and 25%, with differences under 50% off and 85% right in sign). RPBE met it. Trends between faces are barely tested. No measured case had a halogen, a precursor or a large ligand, or was on Mo or a silicide.", "In all 26 whole reactions that were checked against tabulated enthalpies (of metal halides, carbonyls and RuO₄), all four methods put the way from the gaseous precursor to the film too far uphill, by a mean 1.6 to 1.9 eV a molecule (47% to 57% of the mean size). Their spread doesn't show this error, and how it's shared among the steps is unknown.", "That check is of clean faces. Among spectators only two values were checked, water's binding among O on Ru and CO's barrier to burning among O on Rh (with 0.44 of a layer, against the measured 0.5), and the mean absolute error was 0.18 eV (20% of the mean size) in rev-vdW-DF2, 0.33 (37%) in r²SCAN+rVV10, 0.18 (21%) in optB88-vdW and 0.27 (30%) in RPBE. These are too few for a pass.", "A lower arrangement may exist. A fragment that is no step's reactant has seldom had such a start.", "Of 161 random states and tops on covered faces, a search twice as long from another seed found one lower by over 0.1 eV for 29 (18%), by 1.12 eV at most, and only a higher one for 25. It found one for 1 of the 2 that had none.", "In 14 random cases with no spin in the narrower cells, VASP's r²SCAN+rVV10 gave the saddles' heights over their two ends within 0.008 eV of this program's on average (1.0% of their mean size), and 0.04 eV at worst."], "outcome": "The top is a saddle that was converged on DFT's forces, with a negative curvature along its mode. DFT relaxations from its two sides gave the structures before and after it. Those could stop at 0.05 eV/Å, so either may be a shelf and no true minimum. It's the highest point of a path of several stages, not all of which DFT followed. The reactants are still whole on both sides of this saddle, so it only changes how they're bound. ", "top_above_the_reactants_eV": {"covered": {"rev-vdW-DF2": 1.55, "r²SCAN+rVV10": 1.46, "optB88-vdW": 1.48, "RPBE": 1.55, "range": "0.09 eV, 6% of their mean size (0.09 eV without RPBE)"}, "clean": {"rev-vdW-DF2": 1.35, "r²SCAN+rVV10": 1.48, "optB88-vdW": 1.35, "RPBE": 1.57}}, "top_above_the_free_molecule_eV": {"covered": {"rev-vdW-DF2": 0.0, "r²SCAN+rVV10": 0.09, "optB88-vdW": -0.07, "RPBE": 1.31, "range": "1.38 eV, 376% of their mean size (0.16 eV without RPBE)", "signs": "differ"}, "clean": {"rev-vdW-DF2": -0.56, "r²SCAN+rVV10": -0.29, "optB88-vdW": -0.56, "RPBE": 0.9}}, "rise_of_the_top_from_the_clean_face_eV": {"rev-vdW-DF2": 0.56, "r²SCAN+rVV10": 0.37, "optB88-vdW": 0.49, "RPBE": 0.4, "range": "0.19 eV, 42% of their mean size (0.19 eV without RPBE)", "signs": "agree"}, "rates": {"about": "By transition-state theory, at kT/h over the highest in free energy of the top and the two sides, with no tunnelling, diffusion or count of equivalent paths. Where two fragments meet, a constant is per site, and is to be multiplied by both coverages. The adsorbate's atoms vibrate harmonically on a rigid slab, with imaginary modes and those under 50 cm⁻¹ raised to that, which understates the entropy of what is loosely bound. They leave out the layer's own vibrations and the entropy of its arrangements. The products apart have no energy here, so no rise to them is counted.", "°C": [200, 300, 400], "forward": {"rev-vdW-DF2_zero_point_change_to_the_top_eV": -0.09, "rev-vdW-DF2_prefactor_over_the_top_at_300_°C_per_s": "2.1e+13", "log10_rate_constant_per_s": {"rev-vdW-DF2": [-2.3, 0.5, 2.5], "r²SCAN+rVV10": [-1.3, 1.3, 3.2], "optB88-vdW": [-1.6, 1.1, 3.0], "RPBE": [-2.3, 0.5, 2.5], "range": [1.0, 0.8, 0.7], "range_without_RPBE": [1.0, 0.8, 0.7]}}, "from_the_gas": {"about": "Of an ideal gas that is trapped at every collision, and then either leaves or takes this step, on 15 sites a nm². It assumes a free way to where the path begins, which may be a ready hole in the layer, so the real chance may be orders of magnitude lower.", "collisions_per_site_and_s_at_10_Pa": [5900.0, 5300.0, 4900.0], "log10_chance_per_collision_if_the_way_in_is_free": {"rev-vdW-DF2": [-5.3, -5.2, -5.1], "r²SCAN+rVV10": [-6.2, -6.0, -5.8], "optB88-vdW": [-4.5, -4.6, -4.6], "RPBE": [-19.2, -16.7, -14.9], "range": [14.7, 12.1, 10.3], "range_without_RPBE": [1.7, 1.4, 1.2]}}}, "in_rev-vdW-DF2": {"apart": {"NiCp2*": "C to 1 Si (×2)"}, "along_the_path": {"before": {"eV_against_the_top_on_the_structures_mesh": -1.52, "parting_Ni1–C10_Å": 2.08, "bonded": "C to 1 Si (×2)"}, "top": {"eV_against_the_top_on_the_structures_mesh": 0.0, "parting_Ni1–C10_Å": 2.09, "bonded": "C to 1 Si (×2)"}, "after": {"eV_against_the_top_on_the_structures_mesh": -1.18, "parting_Ni1–C10_Å": 2.08, "bonded": "Ni to 1 Si; C to 1 Si (×2); Ni to a spectator's H"}}, "at_the_top": {"bonds_to_the_slab_Å": {"C16–Si(s)": [1.97], "C18–Si(s)": [2.04]}, "own_bonds_Å": {"Ni1–C2": 2.12, "Ni1–C4": 2.15, "C2–C4": 1.42, "Ni1–C6": 2.14, "C4–C6": 1.43, "Ni1–C8": 2.1, "C6–C8": 1.43, "Ni1–C10": 2.09, "C2–C10": 1.43, "C8–C10": 1.43, "Ni1–C14": 1.89, "C12–C14": 1.44, "C14–C16": 1.5, "C16–C18": 1.54, "C12–C20": 1.38, "C18–C20": 1.46}, "bader_charge_e": -0.76, "bader_charges_e": {"Ni1": 0.59, "C2": -0.12, "C4": -0.11, "C6": -0.1, "C8": -0.1, "C10": -0.11, "C12": -0.06, "C14": -0.18, "C16": -0.55, "C18": -0.46, "C20": -0.03}, "work_function_eV": {"the_layer_alone": 4.91, "with_it": 4.23}, "moment_of_the_cell_μB": 0.95, "wavenumbers_cm-1": "143i 32 42 54 61 81 114 122 181 211 253 267 294 319 390 495 558 566 604 703 754 766 768 771 777 792 805 809 845 859 864 875 912 964 980 987 995 1019 1031 1035 1043 1085 1106 1152 1207 1243 1258 1310 1317 1355 1398 1409 1420 2644 2941 2994 3098 3115 3130 3134 3145 3146 3157", "to_the_nearest_spectators_Å": ["H19–H(l) 2.08", "H13–H(l) 2.58", "Ni1–H(l) 2.97"], "structure_Å": "Ni1 0.00 0.00 3.71; C2 -0.48 -0.36 5.75; H3 -1.09 0.29 6.36; C4 -0.95 -1.45 4.97; H5 -1.98 -1.78 4.88; C6 0.17 -2.05 4.31; H7 0.14 -2.89 3.62; C8 1.34 -1.31 4.67; H9 2.35 -1.50 4.32; C10 0.93 -0.26 5.56; H11 1.59 0.48 6.01; C12 0.47 2.28 2.58; H13 -0.49 2.70 2.89; C14 0.70 0.92 2.21; H15 -0.17 0.31 1.80; C16 2.08 0.80 1.62; H17 2.70 0.08 2.18; C18 2.64 2.22 1.71; H19 3.68 2.32 2.06; C20 1.63 3.02 2.39; H21 1.74 4.08 2.62; Si(s) 2.16 0.07 -0.21; Si(s) 2.74 2.94 -0.21; H(l) 5.28 1.13 1.47; H(l) -1.83 4.34 1.43; H(l) -0.70 -1.77 1.43"}}, "notes": ["On the clean face, the saddle's mode hardly changes the reacting Ni–C distance, so it's mainly another motion, such as a turn, a slide or an approach to the slab."], "doubts": ["The barrier to getting through the layer from the gas has no estimate here, and may be what limits this step."], "run_times": ["a search for a fragment's layers with the learned potential PET-MAD (157 atoms): 5,716 s on 16 vCPUs (Intel Xeon).", "anneals by molecular dynamics, and relaxations with a learned potential, and not DFT (124 atoms): 100 s on one shared H100.", "relaxations with a learned potential, and not DFT (124 atoms): 1 s on one shared H100.", "rev-vdW-DF2 relaxation of a slab in our DFT code, 4 runs (124 atoms): 77 to 171 s each on 16 vCPUs (AMD EPYC, Intel Xeon).", "rev-vdW-DF2 single point on a slab in our DFT code, with a search for lower electronic states, 3 runs (124 atoms): 57 to 465 s each on 16 vCPUs (AMD EPYC, Intel Xeon).", "a search for a fragment's poses with the learned potential PET-MAD (141 atoms): 1,757 s on 16 vCPUs (AMD EPYC).", "a search for a step's saddles with the learned potential PET-MAD, 2 runs (141 to 145 atoms): 3,829 to 4,788 s each on 16 vCPUs (AMD EPYC, Intel Xeon).", "a search for a fragment's poses among spectators with the learned potential PET-MAD (145 atoms): 348 s on 16 vCPUs (Intel Xeon).", "rev-vdW-DF2 search for a saddle and its ends in our DFT code, with the learned potential PET-MAD choosing the steps (145 atoms): 27,257 s on 16 vCPUs (AMD EPYC).", "r²SCAN+rVV10 single point on a slab in our DFT code, with a search for lower electronic states (124 atoms): 301 s on 16 vCPUs (Intel Xeon).", "optB88-vdW single point on a slab in our DFT code, with a search for lower electronic states (124 atoms): 85 s on 16 vCPUs (AMD EPYC).", "RPBE single point on a slab in our DFT code, with a search for lower electronic states (124 atoms): 105 s on 16 vCPUs (Intel Xeon).", "rev-vdW-DF2 single point on a slab in our DFT code, with a search for lower electronic states (145 atoms): 368 s on 32 vCPUs (AMD EPYC).", "r²SCAN+rVV10 single point on a slab in our DFT code, with a search for lower electronic states (145 atoms): 293 s on 32 vCPUs (AMD EPYC).", "optB88-vdW single point on a slab in our DFT code, with a search for lower electronic states (145 atoms): 256 s on 32 vCPUs (AMD EPYC).", "RPBE single point on a slab in our DFT code, with a search for lower electronic states (145 atoms): 401 s on 32 vCPUs (AMD EPYC).", "rev-vdW-DF2 force constants of an adsorbate by finite differences in our DFT code, 4 runs (145 atoms): 1,632 to 3,492 s each on 16 vCPUs (AMD EPYC, Intel Xeon)."]}